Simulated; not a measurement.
{"formula": "Pd12Sn3Ge", "space_group": "P4/mmm", "property": "plasma frequency and Fermi velocity", "method": {"name": "r²SCAN", "program": "The DFT code and BoltzTraP2 26.3.1", "known_error": "In our tests on 28 metals, its plasma frequencies missed the measured ones by 13% in the median and were mostly too high, most of all in the magnets Fe and FeSn, at 1.7 and 2.6 times the measured."}, "notes": ["BoltzTraP2 interpolated the bands from 546 irreducible k-points. The sums over the Fermi surface are at 300 K, without spin–orbit coupling. The plasma frequency is Drude's, unscreened. All electrons are taken to have one mean free path λ, which isn't calculated. Correlations that make electrons heavier are left out."], "structure": {"cell": {"a": 3.98, "c": 15.867}, "sites": [["Pd", "1a", 0, 0, 0], ["Pd", "1b", 0, 0, 0.5], ["Pd", "2g", 0, 0, 0.254], ["Pd", "4i", 0, 0.5, 0.1268], ["Pd", "4i", 0, 0.5, 0.381], ["Sn", "1c", 0.5, 0.5, 0], ["Sn", "2h", 0.5, 0.5, 0.2535], ["Ge", "1d", 0.5, 0.5, 0.5]], "relaxed_in": "r²SCAN", "starting_structure": "a calculated one from the Alexandria database"}, "values": {"plasma_frequency_eV": 1.86, "rms_fermi_velocity_1e5_m_per_s": 2.87, "resistivity_times_mean_free_path_1e-16_ohm_m2": 50.2, "lowest_plasma_frequency_eV": 1.79, "highest_plasma_frequency_eV": 1.9, "resistivity_times_mean_free_path_along_best_axis_1e-16_ohm_m2": 49.6, "resistivity_times_mean_free_path_along_worst_axis_1e-16_ohm_m2": 51.4}, "ground_state": {"method": "r²SCAN", "program": "dft", "energy_above_hull_meV_per_atom": 25, "magnetic_order": "none"}, "notes_on_the_results": {"notes": ["The plasma frequency is 1.90 eV in the ab plane and 1.79 along c, with a root mean square of 1.86. On their own k-mesh, these sums have 0.25 states per eV and atom at the Fermi level.", "The resistivity times λ is 49.6 × 10⁻¹⁶ Ω m² in the ab plane and 51.4 along c, with a harmonic mean of 50.2."]}, "run_times": {"this_property": ["r²SCAN single point with band energies, 7 runs (16 atoms, 196 k-points): from 7 s (bands at 44 k-points) to 78 s (bands at 320 k-points) on 16 vCPUs, summing to 4.2 min.", "BoltzTraP2, band interpolation and Boltzmann transport, 4 runs (16 atoms): from 3 s (12 bands, 44 irreducible k-points) to 5 s (12 bands, 546 irreducible k-points) on 4 vCPUs (Intel Xeon), summing to 15 s.", "Together these used 68 vCPU-minutes."]}}